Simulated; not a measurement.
{"formula": "KCrF3", "space_group": "C2/m", "property": "refractive index and optical absorption", "method": {"name": "r²SCAN+U by independent particles, moved to HSE06's gap, without excitons, local fields, phonons or spin–orbit coupling", "program": "dft", "known_error": "We have no test on magnets, and in our tests on 54 other crystals with direct gaps over 1.2 eV, it missed the refractive index measured below the gap by 3% on average."}, "notes": ["In a magnet one shift for all transitions is crude, and those within an ion's own shell, which colour many such crystals, are missing.", "The onsets share the error of HSE06's gap. In our tests on 44 magnetic insulators of 3d metals, HSE06 missed the measured gap, mostly an edge of absorption, by 0.7 eV on average, and was usually too wide.", "The remaining notes are on the crystal's structure and ground state.", "In our tests on five chlorides and bromides, the gap in r²SCAN with a U was up to 1.5 eV too narrow. We have tested no fluoride, whose gap may be several eV too narrow.", "r²SCAN+U can choose the wrong magnetic order, or give one to a crystal that really has none."], "caution": "The crystal's structure or ground state is in some doubt; see the notes after the results.", "values": {"refractive_index_at_long_wavelengths": 1.54, "electronic_permittivity": 2.37, "refractive_index_at_589_nm": 1.57, "refractive_index_at_589_nm_by_polarisation": {"along a": 1.49, "perpendicular to the ab plane": 1.6, "along b": 1.61}, "birefringence_at_long_wavelengths": 0.092, "birefringence_at_589_nm": 0.125, "abbe_number": 20, "onset_of_direct_absorption_at_1_per_μm_eV": 3.73, "onset_above_band_gap_eV": 0.02, "onset_of_direct_absorption_at_10_per_μm_eV": 3.83, "direct_absorption_at_589_nm_per_μm": 0, "efficiency_of_an_ideal_solar_cell_0.5_μm_thick_by_direct_absorption_percent": 0.5}, "structure": {"cell": {"a": 7.893, "b": 8.657, "c": 5.813, "beta": 132.88}, "sites": [["K", "4g", 0, 0.2477, 0], ["Cr", "2c", 0, 0, 0.5], ["Cr", "2d", 0, 0.5, 0.5], ["F", "4h", 0, 0.2278, 0.5], ["F", "4i", 0.2071, 0, 0.4138], ["F", "4i", 0.3127, 0, 0.0447]], "relaxed_in": "r²SCAN+U (U = 1 eV on Cr)", "starting_structure": "a measured one from the Crystallography Open Database"}, "ground_state": {"method": "r²SCAN+U", "program": "dft", "energy_above_hull_meV_per_atom": 43, "magnetic_order": "antiferromagnetic"}, "notes_on_the_results": {"notes": ["Every transition is moved up by 1.59 eV, which makes the least direct gap 3.73 eV, as in HSE06. That is also its band gap, to within 0.02 eV.", "The transition across r²SCAN+U's least direct gap is weak: its Kane energy 2|p|²/m is 0.10 eV, as a mean over polarisations. No transition at that point up to 3.0 eV higher has a mean Kane energy of 1 eV.", "Some polarisation reaches 1 per μm at 3.73 eV, and at 3.99 eV all of them do, a spread of 0.26 eV. The first polarisation lies perpendicular to the ab plane and the last along a, 90° apart.", "Up to 11 eV, the mean ε₂, smoothed, has peaks of 2.5 at 4.0 eV, 0.29 at 7.4 eV and 0.77 at 9.4 eV.", "The remaining notes are on the crystal's structure and ground state.", "The lowest calculated mixture of competing phases rests on the fitted energy of Cr, with which that metal's compounds are usually off by 0.1 eV for each of its atoms, and seldom by over 0.3. Alloys and other metal-rich compounds of Cr are left out in r²SCAN+U, and one of them might lower the mixture."]}, "run_times": {"this_property": ["HSE06 single point with band energies (20 atoms, 30 k-points, bands at 6 k-points, spin-polarised): 56 s on 16 vCPUs (AMD EPYC).", "r²SCAN+U single point with independent-particle optics, 2 runs (20 atoms, 144 k-points, spin-polarised): 59 s (1 k-point for the optics, 50 empty bands) and 24 min (82 empty bands) on 16 vCPUs (AMD EPYC).", "Together these used 7.0 vCPU-hours."]}}